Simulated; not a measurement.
{"formula": "K2B4O7", "space_group": "P-1", "property": "relaxed structure and ground state", "method": {"name": "vdW-DF-cx", "program": "VASP 6.6.1", "in_general": "The crystal is relaxed with density functional theory in VASP, a plane-wave PAW code, using vdW-DF-cx, a nonlocal van der Waals functional, with spin. DFT starts from a learned potential's guess (PET-MAD or PET-OMat) where that lies near the starting structure, and from the starting structure too where the guess goes far. A few collinear magnetic orders are tried wherever a moment survives, and the relaxation keeps the starting symmetry unless such an order lowers it. All this is at 0 K, for perfectly ordered crystals, without zero-point energy, spin–orbit coupling or a Hubbard U. VASP gives the energies, forces and stresses, and our own optimiser moves the atoms and the cell, with the stress corrected for the finite cutoff."}, "values": {"volume_Å3_per_atom": 11.95, "density_g_per_cm3": 2.49, "formation_energy_eV_per_atom": -2.472, "band_gap_eV": 5.09, "least_direct_gap_eV": 5.13, "magnetic_order": "none"}, "structure": {"cell": {"a": 6.51, "b": 9.585, "c": 10.424, "alpha": 89.39, "beta": 77.19, "gamma": 78.68}, "sites": [["K", "2i", 0.1231, 0.1286, 0.0424], ["K", "2i", 0.1639, 0.5232, 0.1278], ["K", "2i", 0.2467, 1.0058, 0.4039], ["K", "2i", 0.2914, 0.6287, 0.5041], ["B", "2i", 0.0469, 0.1528, 0.7315], ["B", "2i", 0.1639, 0.3025, 0.547], ["B", "2i", 0.3122, 0.9104, 0.7284], ["B", "2i", 0.3118, 0.3126, 0.7489], ["B", "2i", 0.3698, 0.8104, 0.1575], ["B", "2i", 0.3762, 0.5556, 0.8132], ["B", "2i", 0.3797, 0.3005, 0.3154], ["B", "2i", 0.4471, 0.7787, 0.9055], ["O", "2i", 0.0075, 0.2299, 0.6101], ["O", "2i", 0.1539, 0.8729, 0.1812], ["O", "2i", 0.1517, 0.231, 0.8057], ["O", "2i", 0.1763, 0.0103, 0.6748], ["O", "2i", 0.1743, 0.3243, 0.4141], ["O", "2i", 0.2669, 0.4456, 0.833], ["O", "2i", 0.3044, 0.9047, 0.8614], ["O", "2i", 0.2977, 0.3531, 0.6109], ["O", "2i", 0.3288, 0.6569, 0.9143], ["O", "2i", 0.3465, 0.2559, 0.1906], ["O", "2i", 0.4597, 0.8135, 0.6381], ["O", "2i", 0.4613, 0.7648, 0.2621], ["O", "2i", 0.4697, 0.4351, 0.3005], ["O", "2i", 0.4938, 0.8034, 0.0322]], "relaxed_in": "vdW-DF-cx", "starting_structure": "a measured one from the Crystallography Open Database", "before_relaxation": {"space_group": "P-1", "cell": {"a": 6.484, "b": 9.604, "c": 10.413, "alpha": 89.28, "beta": 77.25, "gamma": 78.75}, "sites": [["K", "2i", 0.1306, 0.1249, 0.0414], ["K", "2i", 0.1639, 0.52, 0.1255], ["K", "2i", 0.2508, 0.9988, 0.4071], ["K", "2i", 0.2876, 0.6257, 0.5026], ["B", "2i", 0.0498, 0.1547, 0.7321], ["B", "2i", 0.1685, 0.3, 0.5461], ["B", "2i", 0.3088, 0.9112, 0.7296], ["B", "2i", 0.3134, 0.3137, 0.7492], ["B", "2i", 0.3668, 0.8075, 0.1562], ["B", "2i", 0.3747, 0.5566, 0.8119], ["B", "2i", 0.3839, 0.2978, 0.3157], ["B", "2i", 0.4431, 0.7772, 0.9055], ["O", "2i", 0.0119, 0.23, 0.6102], ["O", "2i", 0.1519, 0.8687, 0.181], ["O", "2i", 0.1553, 0.2313, 0.8057], ["O", "2i", 0.1762, 0.0121, 0.6775], ["O", "2i", 0.1803, 0.3206, 0.4147], ["O", "2i", 0.2669, 0.4467, 0.8306], ["O", "2i", 0.2982, 0.9015, 0.8621], ["O", "2i", 0.3034, 0.3501, 0.6101], ["O", "2i", 0.329, 0.6545, 0.9134], ["O", "2i", 0.351, 0.2554, 0.1907], ["O", "2i", 0.4554, 0.8167, 0.639], ["O", "2i", 0.4593, 0.7619, 0.2593], ["O", "2i", 0.4749, 0.431, 0.3019], ["O", "2i", 0.4884, 0.8023, 0.0314]]}}, "measured": ["Measured at an unlisted temperature: a = 6.484 Å, b = 9.604 Å, c = 10.413 Å, α = 89.28°, β = 77.25° and γ = 78.75° (Krogh-Moe, Acta Crystallographica B 28, 3089, 1972; COD 2107366). The relaxed volume is 0.2% larger. In the measured cell, the relaxed fractional coordinates put every atom within 0.08 Å of its measured place."], "notes_on_the_results": {"notes": ["Relaxed K₂B₄O₇: space group P-1, 52 atoms in the primitive cell, 11.95 Å³ per atom, 2.49 g/cm³", "Neighbours: K1 has 8 O (6 at 2.63 to 2.83 and 2 at 3.19 to 3.25 Å) [2 more O at 3.53 to 3.56 Å]. K2 has 10 O at 2.68 to 3.53 Å [2 more O at 3.59 to 3.64 Å]. K3 has 10 O at 2.71 to 3.42 Å and 1 K at 3.41 Å [1 more O at 3.64 Å]. K4 has 8 O at 2.65 to 2.92 Å [1 more O at 3.35 Å]. B1, B4, B7 and B8 have 4 O at 1.44 to 1.51 Å. B2, B3, B5 and B6 have 3 O at 1.37 to 1.39 Å. O1 and O9 have 2 B at 1.38 to 1.51 Å (117 to 121° apart) and 3 K (1 at 2.65 to 2.68 and 2 at 2.99 to 3.35 Å). O2 and O11 have 2 B at 1.38 to 1.51 Å (120 to 136° apart) and 3 K (2 at 2.79 to 2.89 and 1 at 3.25 to 3.42 Å). O3, O4, O5, O7, O8 and O12 have 2 B at 1.37 to 1.51 Å (116 to 129° apart) and 2 K at 2.63 to 3.07 Å. O6 has 2 B at 1.37 and 1.50 Å (127° apart) and 2 K at 2.70 and 3.06 Å. O10 has 2 B at 1.45 and 1.47 Å (110° apart) and 3 K (1 at 2.74, 1 at 2.78 and 1 at 3.31 Å). O13 has 2 B at 1.39 and 1.51 Å (117° apart) and 3 K (1 at 2.73, 1 at 2.82 and 1 at 2.97 Å). O14 has 2 B at 1.37 and 1.45 Å (132° apart) and 1 K at 2.65 Å. The shortest K–B distance is 3.06 Å and K–K 3.28 Å.", "Formation energy: −2.472 eV per atom, from bcc K (space group Im-3m), α-rhombohedral B (space group R-3m) and O₂ molecules.", "Magnetism: no moments survive from a start with parallel spins.", "Band gap (vdW-DF-cx): 5.09 eV, indirect, from a point near k = (0.46, 0.38, 0.25) to Γ. The least direct gap is 5.13 eV, at Γ. Here k is in the reciprocal axes of the conventional cell."]}, "run_times": {"this_calculation": ["The learned potential PET-MAD, first guess at the structure, which DFT may not use (52 atoms): 28 s on 4 vCPUs (Intel Xeon).", "VASP, vdW-DF-cx single point, 2 runs (52 atoms): 4.7 min (12 k-points, spin-polarised, light settings) and 8.1 min (40 k-points) on 32 vCPUs (AMD EPYC).", "The learned potential PET-OMat, finite-difference Hessian to precondition DFT's relaxation (52 atoms): 22 s on 4 vCPUs (Intel Xeon).", "VASP, vdW-DF-cx relaxation (52 atoms, 12 k-points, 5 steps): 15 min on 32 vCPUs (AMD EPYC).", "VASP, vdW-DF-cx single point with band energies (52 atoms, 18 k-points, bands at 97 k-points): 15 min on 32 vCPUs (AMD EPYC).", "Together these used 23 vCPU-hours."]}}